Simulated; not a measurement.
{"formula": "Ca6PdAg3", "space_group": "P2_1/m", "property": "plasma frequency and Fermi velocity", "method": {"name": "r²SCAN", "program": "The DFT code and BoltzTraP2 26.3.1", "known_error": "In our tests on 28 metals, its plasma frequencies missed the measured ones by 13% in the median and were mostly too high, most of all in the magnets Fe and FeSn, at 1.7 and 2.6 times the measured."}, "notes": ["BoltzTraP2 interpolated the bands from 1956 irreducible k-points. The sums over the Fermi surface are at 300 K, without spin–orbit coupling. The plasma frequency is Drude's, unscreened. All electrons are taken to have one mean free path λ, which isn't calculated. Correlations that make electrons heavier are left out."], "values": {"plasma_frequency_eV": 2.64, "rms_fermi_velocity_1e5_m_per_s": 3.64, "resistivity_times_mean_free_path_1e-16_ohm_m2": 28.0, "lowest_plasma_frequency_eV": 2.49, "highest_plasma_frequency_eV": 2.74, "resistivity_times_mean_free_path_along_best_axis_1e-16_ohm_m2": 25.8, "resistivity_times_mean_free_path_along_worst_axis_1e-16_ohm_m2": 30.8}, "structure": {"cell": {"a": 11.24, "b": 4.166, "c": 13.506, "beta": 110.79}, "sites": [["Ca", "2e", 0.0182, 0.25, 0.3833], ["Ca", "2e", 0.0772, 0.25, 0.9052], ["Ca", "2e", 0.407, 0.25, 0.5765], ["Ca", "2e", 0.6495, 0.25, 0.8876], ["Ca", "2e", 0.6594, 0.25, 0.2094], ["Ca", "2e", 0.744, 0.25, 0.6724], ["Pd", "2e", 0.4229, 0.25, 0.2872], ["Ag", "2e", 0.1508, 0.25, 0.1558], ["Ag", "2e", 0.4088, 0.25, 0.9686], ["Ag", "2e", 0.8026, 0.25, 0.464]], "relaxed_in": "r²SCAN", "starting_structure": "a calculated one from the Alexandria database"}, "ground_state": {"method": "r²SCAN", "program": "dft", "energy_above_hull_meV_per_atom": 71, "magnetic_order": "none"}, "notes_on_the_results": {"notes": ["The plasma frequency is 2.74 eV at 7° from the normal to the ab plane, 2.69 along b and 2.49 at 7° from a, with a root mean square of 2.64. On their own k-mesh, these sums have 0.59 states per eV and atom at the Fermi level.", "The resistivity times λ is 25.8 × 10⁻¹⁶ Ω m² along b, 27.7 at 8° from the normal to the ab plane and 30.8 at 8° from a, with a harmonic mean of 28.0."]}, "run_times": {"this_property": ["r²SCAN single point with band energies, 11 runs (20 atoms, 80 k-points): from 23 s (bands at 44 k-points) to 2.7 min (bands at 652 k-points) on 16 vCPUs (Intel Xeon), summing to 15 min.", "BoltzTraP2, band interpolation and Boltzmann transport, 5 runs (20 atoms): from 3 s (10 bands, 44 irreducible k-points) to 24 s (11 bands, 1,956 irreducible k-points) on 4 vCPUs (AMD EPYC), summing to 38 s.", "Together these used 4.0 vCPU-hours."]}}